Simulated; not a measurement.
{"formula": "Ti5Sn", "space_group": "Cmmm", "property": "relaxed structure and formation energy", "method": {"name": "r²SCAN", "program": "dft", "known_error": "On alloys and other crystals with few anions or none in our tests, it missed measured formation enthalpies by 0.05 eV per atom and volumes by 1.5% on average. Its competing phases and elements may have used any of our builds. Put on one zero, their energies agreed within 0.13 meV per atom in nine of ten, but about one magnetic run in fifty ended in another state."}, "notes": ["A learned potential took the relaxation's first steps, and DFT finished it. No distortion of lower symmetry was looked for, except any that an order of spins or orbitals brings, so the crystal may be unstable against one.", "The values with spin–orbit coupling rest on a further run, with no atom moved and the spins started along c. All the others leave it out.", "The hull is built from a list of measured and predicted phases of these elements, in the same method. Most of those were relaxed by a learned potential and then loosely by DFT, which in a few left the potential's cell as it was.", "In our tests the cohesive energies of 22 transition metals missed by 0.4 eV per atom on average, and a compound carries its elements' errors in proportion.", "The states at the Fermi level are averaged over about 0.1 eV.", "A label such as Ti1 counts that element's sites, in the structure's order.", "The formation energy is relative to ω-Ti (lower in r²SCAN than its usual form) and grey Sn.", "Our list of phases has no other structure of this formula, so none was compared.", "r²SCAN puts grey tin, the reference for Sn, about 0.1 eV per atom too far below white tin, the metal (against the real difference in Mehl et al., arXiv:2010.07168). So a metal's formation energy can be about 0.1 eV too high for each Sn atom, as our fit to measured intermetallics also finds, with a wide scatter. That changes its energy above the hull only where elemental Sn is a competing phase.", "r²SCAN can give a metal moments that are too large, or that the real one lacks, and can choose the wrong order."], "structure": {"cell": {"a": 4.063, "b": 13.186, "c": 4.02}, "sites": [["Ti", "2a", 0, 0, 0], ["Ti", "4i", 0, 0.3269, 0], ["Ti", "4j", 0, 0.1744, 0.5], ["Sn", "2c", 0.5, 0, 0.5]], "relaxed_in": "r²SCAN", "before_relaxation": {"source": "a calculated one from the Alexandria database", "space_group": "Cmmm", "cell": {"a": 4.052, "b": 13.106, "c": 4.028}, "sites": [["Ti", "2a", 0, 0, 0], ["Ti", "4i", 0, 0.3286, 0], ["Ti", "4j", 0, 0.1729, 0.5], ["Sn", "2c", 0.5, 0, 0.5]]}}, "values": {"formation_energy_eV_per_atom": -0.21, "energy_above_hull_meV_per_atom": 19, "cohesive_energy_eV_per_atom": 4.66, "band_gap_eV": 0.0, "states_at_fermi_level_per_eV_per_atom": 0.6, "unenhanced_sommerfeld_coefficient_mJ_per_K2_per_mol_of_atoms": 1.41, "density_g_per_cm3": 5.52, "volume_Å3_per_atom": 17.95, "magnetic_order": "antiferromagnetic", "kind_of_order_is_decided_in_this_method": true, "net_moment_μB_per_formula_unit": 0.0, "formation_energy_with_spin_orbit_eV_per_atom": -0.21, "band_gap_with_spin_orbit_eV": 0.0, "states_at_fermi_level_with_spin_orbit_per_eV_per_atom": 0.6, "dimensions_of_bonding": 3, "is_polar": false, "nearest_neighbours_Å": {"Ti–Ti": 2.84, "Ti–Sn": 2.86}, "neighbours": {"Ti1": "4 Sn at 2.86 Å and 8 Ti (4 at 3.05 and 4 at 3.06 Å) [cuboctahedron]", "Ti2": "10 Ti at 2.84 to 3.06 Å and 2 Sn at 3.04 Å [cuboctahedron]", "Ti3": "10 Ti at 2.84 to 3.05 Å and 2 Sn at 3.07 Å [cuboctahedron]", "Sn": "12 Ti (4 at 2.86, 4 at 3.04 and 4 at 3.07 Å) [cuboctahedron]"}, "lowest_mixture_of_other_formulas": [{"formula": "Ti3Sn", "space_group": "Pm-3n", "share_of_atoms": 0.667, "formation_energy_eV_per_atom": -0.344, "structure_is_by_analogy": true}, {"formula": "Ti", "share_of_atoms": 0.333}], "energy_above_that_mixture_meV_per_atom": 19}, "notes_on_the_results": {"notes": ["The relaxed crystal is itself among the listed phases, one from Alexandria."]}, "run_times": {"relaxation_and_ground_state": ["The learned potential PET-MAD, first guess at the structure, which DFT may not use (6 atoms): 12 s on 4 vCPUs (AMD EPYC).", "r²SCAN single point, 2 runs (6 atoms, spin-polarised): 11 s (120 k-points) and 36 s (768 k-points) on 4 vCPUs (Intel Xeon).", "r²SCAN relaxation (6 atoms, 324 k-points, spin-polarised, 6 steps): 11 s on 16 vCPUs (AMD EPYC).", "r²SCAN single point, 5 runs (6 atoms, light settings): from 11 s (400 k-points) to 18 s (480 k-points, spin-polarised) on 4 vCPUs (AMD EPYC), summing to 79 s.", "r²SCAN single point, 6 runs (12 atoms, spin-polarised): from 12 s (240 k-points, light settings) to 32 s (400 k-points) on 16 vCPUs (AMD EPYC), summing to 1.7 min.", "r²SCAN relaxation (12 atoms, 189 k-points, spin-polarised, 6 steps): 35 s on 16 vCPUs (AMD EPYC).", "r²SCAN single point with band energies (12 atoms, 400 k-points, bands at 193 k-points, spin-polarised): 42 s on 16 vCPUs (AMD EPYC).", "r²SCAN single point with density of states (12 atoms, 128 k-points, 1,024-point k-mesh for the density of states, spin-polarised): 29 s on 16 vCPUs (AMD EPYC).", "r²SCAN+SOC single point with density of states (12 atoms, 128 k-points, 1,024-point k-mesh for the density of states): 91 s on 16 vCPUs (AMD EPYC).", "Together these used 91 vCPU-minutes."]}}